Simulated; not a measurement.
{"formula": "CHKN4O", "space_group": "P2_1/c", "property": "electronic permittivity and Born charges", "method": {"name": "HSE06 perturbation theory, with the ions held, on the structure from r²SCAN+rVV10", "program": "dft", "known_error": "In our tests of HSE06 on 19 crystals without moments, the electronic permittivity was typically 2% from the measured one, and at worst 35% too low, but no tested crystal was molecular or hydrogen-bonded."}, "notes": ["The indices and the reflectance, at normal incidence, hold well below the gap and above the vibrations, and the polarisability is by Clausius and Mossotti's relation. A single permittivity is a mean over directions, and the single index and the reflectance follow from the mean electronic permittivity. The principal indices are listed lowest first, and the birefringence is their spread.", "Tensors have x along a and y in the plane of a and b, and a Born tensor is that of the atom at its site's listed position, with a row for each direction of the field. An element's sites are numbered in the structure's order.", "The structure's stability wasn't tested in HSE06.", "The remaining notes are on the crystal's structure and ground state.", "The gap in r²SCAN+rVV10 is typically 20 to 30% too narrow, by our tests."], "caution": "The crystal's structure or ground state is in some doubt; see the notes after the results.", "structure": {"cell": {"a": 3.966, "b": 12.834, "c": 7.928, "beta": 103.53}, "sites": [["K", "4e", 0.1295, 0.0074, 0.2686], ["C", "4e", 0.357, 0.7024, 0.0649], ["O", "4e", 0.2885, 0.6067, 0.0612], ["N", "4e", 0.1822, 0.7234, 0.4557], ["N", "4e", 0.327, 0.6297, 0.4988], ["N", "4e", 0.3855, 0.2455, 0.8237], ["N", "4e", 0.4151, 0.1444, 0.8687], ["H", "4e", 0.0358, 0.2323, 0.1475]], "relaxed_in": "r²SCAN+rVV10", "starting_structure": "a measured one from the Crystallography Open Database"}, "values": {"electronic_permittivity": 2.44, "refractive_index": 1.56, "principal_refractive_indices": [1.41, 1.619, 1.645], "birefringence": 0.235, "reflectance_below_the_gap": 0.048, "electronic_polarisability_Å3_per_formula_unit": 7.59, "electronic_permittivity_tensor": [[2.27, 0, 0.35], [0, 2.62, 0], [0.35, 0, 2.42]], "born_charges_e": [{"site": "K", "mean": 1.26, "tensor": [[1.15, 0.01, 0.04], [-0.03, 1.45, 0.03], [0.03, 0.03, 1.18]]}, {"site": "C", "mean": 1.28, "tensor": [[0.62, 0.46, 0.2], [0.54, 2.65, 0.11], [0.15, -0.11, 0.59]]}, {"site": "O", "mean": -1.37, "tensor": [[-0.84, -0.34, -0.05], [-0.35, -2.42, -0.08], [-0.01, 0.03, -0.84]]}, {"site": "N1", "mean": -0.75, "tensor": [[-0.7, 0.42, -0.52], [-0.1, -0.61, -0.24], [-0.65, 0.43, -0.94]]}, {"site": "N2", "mean": -0.27, "tensor": [[-0.13, -0.56, 0.02], [-0.4, -0.34, -0.45], [0.04, -0.72, -0.34]]}, {"site": "N3", "mean": -0.86, "tensor": [[-0.7, 0.23, -0.46], [-0.43, -1.05, -0.33], [-0.31, 0.49, -0.83]]}, {"site": "N4", "mean": -0.1, "tensor": [[-0.38, -0.44, 0.07], [-0.23, 0.18, -0.5], [0.02, -0.71, -0.1]]}, {"site": "H", "mean": 0.8, "tensor": [[0.97, 0.11, 0.71], [0.06, 0.14, 0.11], [0.73, 0.18, 1.29]]}]}, "ground_state": {"method": "r²SCAN+rVV10", "program": "dft", "energy_above_hull_meV_per_atom": 212, "magnetic_order": "none"}, "notes_on_the_results": {"notes": ["The remaining notes are on the crystal's structure and ground state.", "Its volume ends 7% smaller than in the measured structure from which it began."]}, "run_times": {"this_property": ["HSE06 single point (32 atoms, 8 k-points): 23 s on 16 vCPUs (Intel Xeon).", "HSE06 DFPT permittivity and Born charges with their ground state (32 atoms, 8 k-points, further k-points of its own for the field's response): 1.8 min on 16 vCPUs (Intel Xeon).", "Together these used 35 vCPU-minutes."]}}